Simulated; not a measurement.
{"material": "amorphous SiO₂/largely crystalline HfO₂ with an oxide layer of 75% Th and 25% Al", "family": "dipole layers between amorphous silica and largely crystalline hafnia", "design": {"dopant": "Th", "codopant": "Al", "share": 25}, "added_cations_1e14_per_cm2": {"Al": 1.81, "Th": 5.44}, "method": "Learned potentials made this structure. NEP89 quenched the two films, and PET-MAD relaxed them, and then, with every mass set to 25 u, melted the middle of the stack at 5000 K, held it at 3200 K for 4.5 ps, cooled it to 1400 K in 9 ps and then to 100 K, and relaxed it. r²SCAN at 500 eV (PAW, Γ point, dipole correction) then relaxed it for up to 12 steps, towards 0.12 eV/Å. Atoms tagged 0 stayed where the potentials put them, and those tagged 2 moved as one body. The undoped stacks' and crystalline oxides' values were calculated beforehand in the DFT code, with the same PAW files. A threshold shift is the vacuum step of a blank, which is the same stack with a layer of HfO₂, less this stack's.", "check_against_measurements": "This method missed its check: for six elements, differences between mean shifts were 0.32 V off, where 0.25 was allowed and predicting no change gives 0.44. That supports a large change's direction, and not its size. The other quantities are unchecked. Measured with Al alone, in other stacks: +40 mV for each 10¹⁴/cm² (Suarez-Segovia et al., IEEE Electron Device Letters), and +0.12 V for 0.56 nm of its oxide (Zheng et al., IEEE Transactions on Electron Devices, 2022). No measured shift was compared for Th.", "limits": "There is no silicon channel, gate metal or fixed charge, and the layer was put at the interface by hand. The potentials have no explicit long-range electrostatics. PET-MAD's energies favour large dipoles more than r²SCAN's do, so it probably exaggerates differences between layers. The slab's free faces can set its gap. The melt's height is fixed by an assumed volume for each oxide, which the added thickness mostly repeats.", "note": "This is one small glass. Its step scatters from glass to glass by 0.6 to 1.2 V, depending on the layer, so only the mean of many is a prediction. A state's shares are as the DFT code divides it among the atoms, and another division would give other shares.", "zero_of_the_shifts": "The blank only adds HfO₂ to HfO₂, which should shift nothing, yet its vacuum step lies 0.26 ± 0.05 V from that of the stack with no layer, for an unknown cause. So the zero of these shifts is unsure by about that much, and those from the blank were mostly more negative than the measured ones. This layer's mean shift is negative from the blank and positive from the stack with no layer, so the calculation doesn't show which way it moves a threshold.", "threshold_shift_of_all_cells_V": {"mean": -0.252, "standard_error": 0.064, "cells": 127, "mean_from_the_stack_with_no_layer": 0.019}, "r2SCAN": {"vacuum_step_hafnia_less_silica_eV": -2.168, "slab_gap_eV": 3.879, "highest_filled_state_shares": {"O": 0.95, "Si": 0.0, "Hf": 0.03, "Th": 0.01, "Al": 0.0}, "lowest_empty_state_shares": {"O": 0.4, "Si": 0.01, "Hf": 0.57, "Th": 0.02, "Al": 0.0}, "threshold_shift_V": 0.24, "largest_force_left_eV_per_angstrom": 0.671, "dopants": {"Al": {"effective_coordination_number": 3.9, "oxygen_bond_angstrom": 1.762, "share_of_its_oxygens_on_Si": 0.5, "share_of_its_oxygens_on_Hf": 0.5}, "Th": {"effective_coordination_number": 5.58, "oxygen_bond_angstrom": 2.334, "share_of_its_oxygens_on_Si": 0.31, "share_of_its_oxygens_on_Hf": 0.69}}, "Si_O_Si_bridges": 40, "oxygens_on_one_Si": 17, "O_O_bonds": 0}, "structure_from_the_learned_potentials": {"cell_angstrom": [10.5, 10.5, 29.0], "elements": "O O O O Si O O Si Si Si O O Si O O O O Si Si O O O O O Si Si O Si O O O O O Si Si Si O Si Si Si Si O O O O O O Si O O O O O O O O O O Si Si Si O O Si O O Si O O O Si O O O O O Hf O O Hf O O O O Hf O O O O O O O Hf O Hf O Hf O O Hf O O Hf Hf Hf Hf O Hf Hf O O Hf O O Hf O O O O O O Hf Hf O Hf O O O O O Hf Hf Hf O O Hf O Hf O O Hf O O O O Th O Th O O Th O O O O O Th O Th Th Al O O O O Al O", "tags": "10110100000110001001000101100101011111111000110110010101111011101001000121111222212212211111221112221112111221121212212121112112121222221221122211111111111111111111111", "positions_angstrom": [[0.507, 6.463, 16.667], [8.428, 9.501, 7.207], [1.377, 2.646, 9.262], [7.052, 4.853, 17.882], [6.46, 1.243, 5.73], [8.919, 7.119, 11.809], [7.334, 5.438, 5.447], [0.918, 10.482, 6.245], [5.293, 10.36, 7.975], [8.407, 6.592, 5.906], [3.147, 2.494, 5.814], [5.964, 6.828, 11.979], [5.773, 8.197, 12.899], [2.041, 4.934, 5.784], [6.105, 4.55, 7.697], [6.341, 0.931, 7.323], [5.186, 10.497, 9.567], [0.314, 2.493, 8.057], [7.405, 8.448, 7.902], [0.988, 0.814, 12.36], [0.814, 1.424, 6.967], [8.409, 8.034, 5.075], [5.873, 8.886, 7.514], [4.934, 5.424, 9.746], [0.693, 5.272, 6.651], [4.971, 0.218, 11.149], [5.856, 1.491, 11.713], [3.574, 0.929, 5.859], [9.287, 2.164, 8.45], [5.087, 2.83, 9.643], [3.861, 0.274, 7.334], [3.427, 0.6, 11.456], [2.281, 0.068, 5.347], [1.02, 7.842, 8.438], [9.866, 0.805, 12.406], [0.33, 5.15, 15.765], [3.505, 6.114, 11.734], [2.06, 6.598, 10.968], [9.014, 2.369, 10.088], [6.983, 2.159, 20.047], [2.423, 1.539, 12.329], [7.872, 6.982, 7.398], [10.147, 10.115, 5.296], [5.003, 0.852, 5.06], [3.367, 2.313, 18.323], [2.144, 7.659, 9.685], [0.218, 3.897, 7.316], [6.052, 2.885, 10.953], [8.858, 8.062, 15.951], [9.927, 5.966, 5.88], [1.153, 6.205, 7.879], [10.137, 7.936, 9.21], [7.592, 0.254, 5.07], [9.303, 2.045, 13.289], [3.555, 4.084, 7.824], [7.576, 3.022, 10.44], [5.54, 9.425, 11.874], [4.465, 5.295, 14.785], [1.166, 3.62, 10.555], [6.264, 4.364, 6.065], [5.046, 5.662, 11.347], [9.266, 0.977, 10.87], [1.328, 7.156, 12.286], [4.898, 4.13, 8.738], [10.046, 3.47, 10.783], [6.743, 2.852, 5.616], [3.355, 4.049, 6.198], [1.473, 5.185, 10.398], [0.94, 9.397, 7.449], [4.732, 4.597, 5.51], [8.635, 9.6, 5.598], [7.473, 8.449, 9.507], [4.42, 9.419, 22.124], [8.483, 0.755, 16.212], [0.47, 4.512, 19.326], [7.682, 2.386, 18.444], [9.088, 4.035, 18.328], [7.189, 0.673, 23.884], [1.891, 9.417, 21.918], [0.649, 2.42, 23.506], [7.188, 7.675, 23.896], [7.421, 5.628, 14.595], [7.188, 4.168, 23.89], [4.745, 4.173, 23.932], [10.055, 0.534, 17.446], [4.745, 7.667, 23.935], [4.424, 2.422, 22.119], [8.965, 6.113, 18.583], [8.208, 0.892, 20.358], [5.61, 9.075, 18.669], [5.32, 6.158, 19.325], [4.735, 3.823, 16.902], [5.894, 2.42, 23.513], [9.667, 9.419, 22.127], [6.077, 5.19, 16.013], [8.362, 4.148, 20.294], [4.404, 0.47, 18.393], [4.746, 0.672, 23.935], [7.14, 5.928, 21.935], [5.892, 9.419, 23.516], [3.109, 7.665, 20.235], [3.697, 0.416, 16.34], [9.809, 7.683, 17.75], [0.643, 5.92, 23.509], [4.528, 4.276, 18.831], [1.753, 9.335, 19.82], [1.144, 0.969, 16.263], [3.305, 7.67, 22.404], [5.888, 5.921, 23.516], [3.03, 4.216, 20.292], [0.454, 0.311, 19.443], [8.552, 7.671, 22.417], [0.602, 9.235, 17.38], [7.138, 9.421, 21.931], [7.256, 5.865, 19.753], [4.422, 5.922, 22.116], [10.001, 4.174, 23.937], [1.383, 8.602, 14.606], [1.942, 7.673, 23.882], [5.884, 0.892, 19.821], [9.668, 5.923, 22.123], [1.775, 5.961, 19.788], [7.227, 9.615, 19.787], [3.07, 0.521, 20.244], [3.308, 4.171, 22.401], [5.826, 7.162, 16.766], [3.063, 9.384, 18.261], [1.895, 2.422, 21.918], [7.894, 7.741, 20.298], [1.942, 4.167, 23.875], [4.231, 7.53, 18.141], [3.31, 0.67, 22.401], [8.556, 4.172, 22.416], [10.002, 0.671, 23.935], [9.671, 2.424, 22.123], [0.647, 9.417, 23.508], [6.998, 8.533, 13.92], [8.559, 0.671, 22.413], [1.942, 0.668, 23.872], [8.506, 9.4, 18.207], [2.176, 9.559, 16.164], [1.892, 5.926, 21.922], [9.999, 7.668, 23.94], [7.144, 2.426, 21.929], [10.302, 2.4, 18.124], [2.866, 6.687, 14.308], [4.429, 8.087, 13.778], [6.937, 9.111, 16.131], [5.678, 4.201, 11.869], [5.898, 3.442, 19.967], [8.518, 3.919, 14.042], [0.594, 7.632, 19.486], [6.024, 0.648, 17.075], [7.043, 3.178, 15.597], [9.599, 4.194, 16.26], [3.051, 5.813, 18.254], [1.483, 2.378, 19.671], [10.34, 5.529, 14.242], [9.768, 7.852, 13.657], [3.045, 2.562, 15.822], [7.216, 1.877, 16.779], [3.04, 1.814, 13.782], [2.161, 3.023, 11.674], [1.756, 4.42, 15.593], [9.426, 9.873, 12.939], [8.844, 7.826, 10.287], [3.273, 7.807, 16.337]]}, "structure_after_r2SCAN": {"cell_angstrom": [10.5, 10.5, 29.0], "elements": "O O O O Si O O Si Si Si O O Si O O O O Si Si O O O O O Si Si O Si O O O O O Si Si Si O Si Si Si Si O O O O O O Si O O O O O O O O O O Si Si Si O O Si O O Si O O O Si O O O O O Hf O O Hf O O O O Hf O O O O O O O Hf O Hf O Hf O O Hf O O Hf Hf Hf Hf O Hf Hf O O Hf O O Hf O O O O O O Hf Hf O Hf O O O O O Hf Hf Hf O O Hf O Hf O O Hf O O O O Th O Th O O Th O O O O O Th O Th Th Al O O O O Al O", "tags": "10110100000110001001000101100101011111111000110110010101111011101001000121111222212212211111221112221112111221121212212121112112121222221221122211111111111111111111111", "positions_angstrom": [[-0.008, 5.754, 16.601], [8.428, 9.501, 7.207], [1.33, 2.536, 9.303], [6.583, 4.076, 17.635], [6.46, 1.243, 5.73], [8.778, 6.733, 11.556], [7.334, 5.438, 5.447], [0.918, 10.482, 6.245], [5.293, 10.36, 7.975], [8.407, 6.592, 5.906], [3.147, 2.494, 5.814], [5.839, 6.735, 11.89], [5.61, 8.028, 12.853], [2.041, 4.934, 5.784], [6.105, 4.55, 7.697], [6.341, 0.931, 7.323], [5.228, 10.427, 9.573], [0.314, 2.493, 8.057], [7.405, 8.448, 7.902], [0.756, 0.346, 12.016], [0.814, 1.424, 6.967], [8.409, 8.034, 5.075], [5.873, 8.886, 7.514], [4.891, 5.395, 9.735], [0.693, 5.272, 6.651], [4.798, 0.112, 11.103], [5.651, 1.386, 11.731], [3.574, 0.929, 5.859], [9.287, 2.164, 8.45], [5.075, 2.768, 9.562], [3.861, 0.274, 7.334], [3.228, 0.505, 11.168], [2.281, 0.068, 5.347], [0.978, 7.838, 8.455], [9.641, 0.242, 12.007], [-0.092, 4.535, 15.565], [3.403, 5.977, 11.692], [1.942, 6.425, 10.897], [8.914, 2.266, 10.042], [6.498, 1.482, 19.804], [2.134, 1.17, 12.173], [7.872, 6.982, 7.398], [10.147, 10.115, 5.296], [5.003, 0.852, 5.06], [2.829, 1.608, 18.137], [2.108, 7.552, 9.715], [0.218, 3.897, 7.316], [5.924, 2.755, 10.935], [8.315, 7.304, 15.827], [9.927, 5.966, 5.88], [1.153, 6.205, 7.879], [10.139, 7.978, 9.262], [7.592, 0.254, 5.07], [9.046, 1.22, 13.158], [3.555, 4.084, 7.824], [7.5, 2.888, 10.582], [5.12, 9.309, 11.983], [4.12, 4.718, 14.49], [1.055, 3.446, 10.615], [6.264, 4.364, 6.065], [4.951, 5.538, 11.326], [9.061, 0.765, 10.573], [1.157, 6.817, 12.242], [4.898, 4.13, 8.738], [9.944, 3.262, 10.87], [6.743, 2.852, 5.616], [3.355, 4.049, 6.198], [1.433, 4.974, 10.358], [0.94, 9.397, 7.449], [4.732, 4.597, 5.51], [8.635, 9.6, 5.598], [7.501, 8.503, 9.509], [3.816, 8.622, 21.912], [7.936, -0.061, 16.023], [-0.086, 3.724, 19.13], [7.157, 1.609, 18.169], [8.564, 3.28, 18.046], [6.585, -0.124, 23.672], [1.287, 8.62, 21.706], [0.045, 1.623, 23.294], [6.585, 6.878, 23.684], [7.032, 4.886, 14.411], [6.585, 3.371, 23.678], [4.142, 3.376, 23.721], [9.431, -0.246, 17.342], [4.142, 6.87, 23.723], [3.821, 1.625, 21.907], [8.43, 5.312, 18.462], [7.657, 0.131, 20.14], [5.05, 8.355, 18.454], [4.778, 5.367, 19.111], [4.195, 3.113, 16.634], [5.29, 1.623, 23.301], [9.064, 8.622, 21.915], [5.646, 4.435, 15.77], [7.759, 3.204, 20.057], [3.869, -0.281, 18.222], [4.143, -0.125, 23.723], [6.536, 5.131, 21.723], [5.289, 8.622, 23.304], [2.537, 6.883, 20.032], [3.095, -0.281, 16.23], [9.212, 6.915, 17.625], [0.04, 5.123, 23.297], [3.939, 3.506, 18.588], [1.141, 8.553, 19.589], [0.534, 0.172, 16.147], [2.702, 6.873, 22.192], [5.285, 5.124, 23.304], [2.457, 3.449, 20.082], [-0.136, -0.417, 19.347], [7.949, 6.874, 22.206], [0.058, 8.471, 17.4], [6.535, 8.624, 21.719], [6.684, 5.027, 19.544], [3.819, 5.125, 21.904], [9.397, 3.377, 23.725], [0.867, 7.971, 14.527], [1.338, 6.876, 23.67], [5.361, 0.201, 19.578], [9.065, 5.126, 21.911], [1.207, 5.19, 19.574], [6.646, 8.863, 19.601], [2.49, -0.238, 20.036], [2.705, 3.374, 22.189], [5.328, 6.363, 16.621], [2.526, 8.618, 18.113], [1.292, 1.625, 21.706], [7.271, 6.945, 20.082], [1.338, 3.37, 23.663], [3.713, 6.764, 17.968], [2.707, -0.127, 22.189], [7.953, 3.375, 22.204], [9.398, -0.126, 23.724], [9.068, 1.627, 21.911], [0.044, 8.62, 23.296], [6.982, 8.312, 13.69], [7.955, -0.126, 22.201], [1.338, -0.129, 23.66], [7.934, 8.655, 18.058], [1.594, 8.861, 16.125], [1.289, 5.129, 21.71], [9.396, 6.871, 23.728], [6.54, 1.629, 21.717], [9.76, 1.631, 17.904], [2.658, 6.218, 14.112], [4.51, 7.712, 14.032], [6.364, 8.363, 15.941], [5.516, 4.064, 11.837], [5.356, 2.738, 19.714], [8.164, 3.184, 13.831], [-0.002, 6.839, 19.391], [5.452, -0.081, 16.819], [6.63, 2.426, 15.346], [9.228, 3.478, 16.02], [2.503, 5.058, 18.043], [0.918, 1.614, 19.477], [9.896, 4.972, 14.066], [9.366, 7.284, 13.486], [2.434, 1.84, 15.7], [6.685, 1.103, 16.517], [2.67, 1.133, 13.689], [1.895, 2.769, 11.823], [1.343, 3.828, 15.377], [9.25, 9.158, 11.95], [8.884, 8.078, 10.445], [2.803, 7.136, 16.174]]}, "run_times": ["melt and quench of 2 cells with the learned potential PET-MAD, 64 runs (167 atoms): 3,600 to 5,682 s each on 4 vCPUs (AMD EPYC).", "r²SCAN relaxation, 127 runs (167 atoms): 162 to 1,112 s each on 16 vCPUs (AMD EPYC, Intel Xeon).", "HSE06 single point, 4 runs (167 atoms): 688 to 862 s each on 16 vCPUs (AMD EPYC, Intel Xeon)."]}